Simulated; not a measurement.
{"formula": "CsNbB2O6", "space_group": "Pmn2_1", "property": "an insulator's gap by self-consistent GW, with excitons in the screening", "method": {"name": "QSGW with the vertex, starting from the crystal as relaxed in r²SCAN", "program": "VASP 6.6.1; our DFT code", "as_run": ["QSGW with the vertex, by VASP on top of our DFT code's G₀W₀, on the structure that r²SCAN relaxed in our DFT code, without spin–orbit coupling or phonons. Starting from HSE06, the levels and orbitals are iterated in both G and the screening, first plainly and then with the attraction between electrons and holes in the screening."], "by_quantity": ["band gap, least direct gap: QSGW with the vertex"], "in_general": "Quasiparticle self-consistent GW, with a vertex that adds the attraction between electrons and holes to its screening, and so removes most of plain QSGW's excess. A like method missed measured gaps by 0.3 eV on average over 101 crystals (Großmann and colleagues, 2025). Spin–orbit coupling and phonons, which both narrow gaps, are left out. Our DFT code calculates the first step and VASP the further cycles. Our own scripts extrapolate the first step in plane waves and k-points, add the cycles' change, corrected for their coarse mesh, and interpolate onto denser bands.", "caveats": ["The vertex's step is from 4 k-points, with 56 filled bands and 44 empty ones. The numerical error is about ±0.35 eV, its largest part from the vertex's bands and cycles."]}, "notes": ["QSGW with the vertex, by VASP on top of our DFT code's G₀W₀, on the structure that r²SCAN relaxed in our DFT code, without spin–orbit coupling or phonons. Starting from HSE06, the levels and orbitals are iterated in both G and the screening, first plainly and then with the attraction between electrons and holes in the screening.", "The attraction between electrons and holes makes the electrons screen more strongly, and that is what narrows the gap."], "values": {"band_gap_by_QSGW_with_the_vertex_in_eV": 6.65, "least_direct_gap_by_QSGW_with_the_vertex_in_eV": 7.0}, "structure": {"cell": {"a": 7.579, "b": 3.996, "c": 9.766}, "sites": [["Cs", "2a", 0, 0.0305, 0], ["Nb", "2a", 0, 0.3859, 0.3897], ["B", "4b", 0.1632, 0.5111, 0.678], ["O", "2a", 0, 0.5346, 0.7439], ["O", "2a", 0, 0.937, 0.3889], ["O", "4b", 0.1765, 0.4408, 0.5429], ["O", "4b", 0.191, 0.4346, 0.2551]], "relaxed_in": "r²SCAN", "starting_structure": "a measured one from the Crystallography Open Database"}, "notes_on_the_results": {"notes": ["Band gap by QSGW with the vertex: 6.65 eV, indirect, from the zone-boundary point k = (0, 0.5, 0) to Γ. The least direct gap is 7.00 eV, at Γ. Here k is in the reciprocal axes of the conventional cell.", "Between the two edge states HSE06 gives a gap of 4.82 eV, one step of GW from it gives 6.19, QSGW gives 7.18 and QSGW with the vertex gives 6.65."], "on_the_method": {"uncertainty_of_the_calculation": {"band gap": "0.35 eV"}}}, "run_times": {"this_calculation": ["Our DFT code, G₀W₀@HSE06 quasiparticle energies with their ground state (20 atoms, 8 k-points, 736 bands, 100 eV screening cutoff): 2.6 min on 4 vCPUs (AMD EPYC).", "Our DFT code, G₀W₀@HSE06 quasiparticle energies with their ground state (20 atoms, 20 k-points, 736 bands, 100 eV screening cutoff): 2.1 min on 16 vCPUs (Intel Xeon).", "Our DFT code, G₀W₀@r²SCAN quasiparticle energies with their ground state, 3 runs (20 atoms, 2 k-points): from 14 s (736 bands, 100 eV screening cutoff) to 88 s (1,487 bands, 165 eV screening cutoff) on 4 vCPUs, summing to 2.8 min.", "Our DFT code, G₀W₀@r²SCAN quasiparticle energies with their ground state (20 atoms, 2 k-points, 2,879 bands, 260 eV screening cutoff): 66 s on 16 vCPUs (AMD EPYC).", "Our DFT code, r²SCAN single point with band energies, 2 runs (20 atoms, 36 k-points): 10 s (bands at 2 k-points) and 20 s (bands at 8 k-points) on 4 vCPUs (AMD EPYC)."]}}